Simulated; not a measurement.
{"formula": "GdCuO3", "space_group": "R-3c", "property": "refractive index and optical absorption", "method": {"name": "r²SCAN by independent particles, moved to HSE06's gap, without excitons, local fields, phonons or spin–orbit coupling", "program": "dft", "known_error": "We have no test on magnets, and in our tests on 54 other crystals with direct gaps over 1.2 eV, it missed the refractive index measured below the gap by 3% on average."}, "notes": ["The onsets share the error of HSE06's gap. In our tests on 44 magnetic insulators of 3d metals, HSE06 missed the measured gap, mostly an edge of absorption, by 0.7 eV on average, and was usually too wide.", "Coordinates of k are in the reciprocal axes of the conventional cell.", "The remaining notes are on the crystal's structure and ground state.", "r²SCAN can choose the wrong magnetic order, or give one to a crystal that really has none."], "caution": "Some of these results are doubtful; see the notes after them.", "values": {"refractive_index_at_long_wavelengths": 3.09, "electronic_permittivity": 9.53, "refractive_index_at_589_nm": 4.02, "refractive_index_at_589_nm_by_polarisation": {"across c": 4.09, "along c": 3.86}, "birefringence_at_long_wavelengths": 0.117, "birefringence_at_589_nm": 0.232, "abbe_number": null, "onset_of_direct_absorption_at_1_per_μm_eV": 2.36, "onset_above_band_gap_eV": 0.31, "onset_of_direct_absorption_at_10_per_μm_eV": 2.48, "direct_absorption_at_589_nm_per_μm": 0, "efficiency_of_an_ideal_solar_cell_0.5_μm_thick_by_direct_absorption_percent": 12.7}, "structure": {"cell": {"a": 5.441, "c": 12.681}, "sites": [["Gd", "6a", 0, 0, 0.25], ["Cu", "6b", 0, 0, 0], ["O", "18e", 0.4194, 0, 0.25]], "relaxed_in": "r²SCAN", "starting_structure": "a calculated one from the Alexandria database"}, "ground_state": {"method": "r²SCAN", "program": "dft", "energy_above_hull_meV_per_atom": 44, "magnetic_order": "antiferromagnetic"}, "notes_on_the_results": {"notes": ["Every transition is moved up by 1.47 eV, which makes the least direct gap 2.36 eV, as in HSE06. The band gap in HSE06 is 2.05 eV, and without phonons nothing is absorbed between the two.", "The transition across r²SCAN's least direct gap, at the zone-boundary point k = (0.5, 0, 0.5), is weak: its Kane energy 2|p|²/m is 0.53 eV, as a mean over polarisations (0.80 across c and 0.00 along c). The first transition at that point whose mean Kane energy is 1 eV or more lies 0.22 eV higher.", "Some polarisation reaches 1 per μm at 2.36 eV, and at 2.49 eV all of them do, a spread of 0.12 eV. By axis, it is first reached at 2.36 eV across c and 2.49 eV along c.", "Up to 9 eV, the mean ε₂, smoothed, has peaks of 34 at 2.7 eV and 1.8 at 6.6 eV.", "The mean index rises by 2.8390 from 656 to 486 nm, for an Abbe number of 1.1, which doesn't count, since the crystal absorbs at or near those wavelengths.", "Sunlight (AM1.5G) offers 13.5 mA/cm² above the band gap of 2.05 eV, of which a film 500 nm thick on a mirror, with no reflection at its front, absorbs 8.0. With only the radiative loss of a perfect absorber with that gap, a film's efficiency would be 12.7%. That counts only direct absorption. With so indirect a gap a real film also absorbs with a phonon's help, as silicon does, and could be far more efficient. That is as uncertain as the absorption near the edge.", "The shift exceeds the gap that it corrects, so the strength of the absorption near the edge is uncertain. Where that absorption is strong, the index is uncertain too, even at long wavelengths. In a magnet one shift for all transitions is crude, and those within an ion's own shell, which colour many such crystals, are missing. Its magnetic order, with its orbitals, has less symmetry than the given structure, and so adds to any difference between polarisations. Domains, or warmth, would average that part out. r²SCAN misplaces the f levels of Gd, so the transitions from or to them are unreliable.", "The remaining notes are on the crystal's structure and ground state.", "Another structure of this formula, one built by analogy in space group Pnma, lies 16 meV per atom below the crystal.", "Without a U, the gap in r²SCAN of a compound with moments on an open d shell can be several times too narrow."]}, "run_times": {"this_property": ["HSE06 single point with band energies (10 atoms, 4×4×4 k-mesh, bands at 1 k-point, spin-polarised): 84 s on 16 vCPUs (Intel Xeon).", "r²SCAN single point with independent-particle optics, 2 runs (10 atoms, 7×7×7 k-mesh, spin-polarised): 81 s (1 k-point for the optics, 37 empty bands) and 18 min (51 empty bands) on 4 vCPUs (AMD EPYC).", "Together these used 1.7 vCPU-hours."]}}